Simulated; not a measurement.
{"formula": "LaRh2Sb2", "space_group": "P4/nmm", "property": "altermagnetism and spin splitting", "method": {"name": "r²SCAN", "program": "dft", "known_error": "Its classing of a given order agreed with a second analysis for all 137 antiferromagnets in our tests, so it is as sure as the calculated order and structure."}, "notes": ["The values leave out spin–orbit coupling.", "The remaining notes are on the crystal's structure and ground state.", "The magnetic orders were compared without spin–orbit coupling, which is strong on Rh, and can change which is lowest."], "caution": "The crystal's structure or ground state is in some doubt; see the notes after the results.", "values": {"is_altermagnet": false, "largest_spin_moment_within_a_sphere_μB": 0.4}, "structure": {"origin_choice": 2, "cell": {"a": 4.568, "c": 10.447}, "sites": [["La", "2c", 0.25, 0.25, 0.2473], ["Rh", "2a", 0.75, 0.25, 0], ["Rh", "2c", 0.25, 0.25, 0.6207], ["Sb", "2b", 0.75, 0.25, 0.5], ["Sb", "2c", 0.25, 0.25, 0.8692]], "relaxed_in": "r²SCAN", "starting_structure": "a calculated one, made by putting other elements into a structure from the Materials Project or the Crystallography Open Database and relaxing it with the learned potential PET-OMat"}, "ground_state": {"method": "r²SCAN", "program": "dft", "energy_above_hull_meV_per_atom": 0, "magnetic_order": "antiferromagnetic", "kind_of_order_is_decided_in_this_method": false}, "notes_on_the_results": {"notes": ["In the calculated order, spins are parallel out to 10.21 Å, and opposed in all of the Rh1–Rh1 pairs at 10.45 Å and in all at 10.93 Å. An element's sites are numbered as they come in the structure. The real crystal's pattern can be another.", "It isn't an altermagnet, since a translation takes one spin's atoms to the other's, which makes the two spins' bands the same at every k-point. None of the orders that were searched is one.", "The remaining notes are on the crystal's structure and ground state.", "The magnetic order is undecided, since the lowest states are too close to rank with confidence. DFT often gives a metal weak moments that the real one lacks, so this one's may not be real."]}}